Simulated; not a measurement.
{"formula": "Li2SrGeS4", "space_group": "I-42m", "property": "core-level shift in X-ray photoemission", "of": {"line": "Sr 3d", "reference": "strontium, in space group 225"}, "method": {"name": "r²SCAN without spin–orbit coupling, with a core electron taken out of one atom in a supercell of 32 atoms, and the valence electrons relaxed (ΔSCF). Our own script subtracts the reference crystal's result", "program": "VASP 6.6.1, with our DFT code and pydefect 0.10.1 for a charged supercell's images", "known_error": "In our tests on 31 lines of mostly covalent crystals with a gap and no oxygen or halogen, it missed the measured shifts by 0.3 eV on average, usually too high, and by about 0.9 in diamond, AlN and ZnS, while in ionic oxides most shifts were about 1 eV too high."}, "notes": ["The hole leaves the supercell charged. The screening part includes a correction of +0.52 eV for its periodic images, with the electrons' permittivity of 4.5 to 4.6 that our DFT code gives in r²SCAN.", "Counted from the valence band's top, as the known error's measurements of such crystals are too, a shift tells as much of that top as of the atom's charge. Counted from the Fermi level, as most spectra are, the line would lie higher by up to that top's real distance from the conduction band. The top is r²SCAN's, whose error differs between kinds of state, so a small shift between two crystals with unlike tops may be the functional's.", "A positive shift is a higher binding energy than the reference's. The initial-state part is from the level's depth in the ground state, and the screening part is positive where the hole is screened less well than in the reference. Satellites, vibrations and surfaces are left out.", "The level's depth is from the crystal's own cell, and the screening part from two runs of the supercell with the same settings, with the hole and without. There the hole's atom is a species of its own, and the others may have softer PAW files.", "The reference was calculated at its measured structure.", "The remaining notes are on the crystal's structure and ground state.", "The gap in r²SCAN is typically 20 to 30% too narrow, by our tests."], "structure": {"cell": {"a": 6.56, "c": 7.822}, "sites": [["Li", "4d", 0, 0.5, 0.25], ["Sr", "2a", 0, 0, 0], ["Ge", "2b", 0, 0, 0.5], ["S", "8i", 0.1959, 0.1959, 0.3379]], "relaxed_in": "r²SCAN", "starting_structure": "a measured one from the Crystallography Open Database"}, "values": {"binding_energy_from_the_valence_band_top_eV": 132.9, "binding_energy_shift_eV": -1.3, "initial_state_part_eV": -2.71, "screening_part_eV": 1.4, "counted_from": "the valence band's top", "reference_counted_from": "the Fermi level"}, "ground_state": {"method": "r²SCAN", "program": "our DFT code", "energy_above_hull_meV_per_atom": 0, "magnetic_order": "none"}, "run_times": {"this_property": ["Our DFT code, r²SCAN DFPT permittivity and Born charges with their ground state (8 atoms, 5×5×5 k-mesh, 5×5×5 k-mesh for the density and further k-points of its own for the field's response): 7 s on 16 vCPUs (AMD EPYC).", "pydefect, image-charge correction: 1 s on 4 vCPUs (AMD EPYC).", "Its runs, timed or not, include those on its reference."]}}